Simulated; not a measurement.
{"formula": "CsNaSe", "space_group": "P4/nmm", "property": "Seebeck coefficient against doping and temperature", "of": {"carriers": "electrons"}, "method": {"name": "Boltzmann equation at a constant relaxation time, on r²SCAN's bands with spin–orbit coupling and without rVV10", "program": "The DFT code and BoltzTraP2 26.3.1", "known_error": "In our only tests with gaps over 1 eV in r²SCAN, on three oxides and TiCoSb, whose gaps reach 2.2 eV, it fell short of all 14 measured coefficients, typically by a third. Our checks add no k-points between the lines that a note describes, so a value can occasionally be off by several times what they show, above all where many bands cross near an edge, as in a supercell."}, "notes": ["Each mass is that of one parabolic band with as many electrons and the same conductivity or Seebeck coefficient.", "The values without an axis are for grains of all orientations side by side.", "While one sign of carrier conducts, the coefficient depends on how the relaxation time changes with energy, and not on its length. The second set of values has scattering in proportion to the density of states, which in doped crystals missed measurements by more, nearly always falling short, and sometimes had the wrong sign.", "Doping only moves the Fermi level in the static crystal's bands, which is crude at 10²¹ per cm³. Phonon drag and polarons are left out, and whether the crystal can be so doped or so heated isn't calculated.", "The remaining notes are on the crystal's structure and ground state.", "The gap in r²SCAN+rVV10 is typically 20 to 30% too narrow, by our tests."], "caution": "The crystal's structure or ground state is in some doubt; see the notes after the results.", "values": {"net_doping_per_cm3": [1e+18, 1e+19, 1e+20, 1e+21], "seebeck_coefficient_microvolt_per_K": {"300 K": [-326, -148, -65, null], "600 K": [-437, -249, -126, null], "900 K": [-526, -334, -179, null]}, "seebeck_coefficient_with_scattering_by_density_of_states_microvolt_per_K": {"300 K": [-278, null, 30, null], "600 K": [-362, -170, -12, null], "900 K": [-420, -226, -58, null]}, "seebeck_coefficient_by_axis_microvolt_per_K": {"a": {"300 K": [-326, -146, -74, null], "600 K": [-442, -256, -138, null], "900 K": [-537, -345, -190, null]}, "c": {"300 K": [-325, null, null, null], "600 K": [-424, -234, null, null], "900 K": [-498, -304, -146, null]}}, "conductivity_over_relaxation_time_1e18_per_ohm_m_s": {"300 K": [0.1, 1.0, 7.8, null], "600 K": [0.093, 0.9, 7.2, null], "900 K": [0.078, 0.77, 6.5, null]}, "conductivity_over_relaxation_time_by_axis_1e18_per_ohm_m_s": {"a": {"300 K": [0.1, 1.0, 8.4, null], "600 K": [0.095, 0.93, 7.9, null], "900 K": [0.083, 0.82, 7.3, null]}, "c": {"300 K": [0.1, null, null, null], "600 K": [0.089, 0.86, null, null], "900 K": [0.068, 0.66, 4.9, null]}}, "fermi_level_above_the_conduction_band_bottom_eV": {"300 K": [-0.03, 0.05, 0.23, null], "600 K": [-0.12, 0.01, 0.19, null], "900 K": [-0.25, -0.07, 0.15, null]}, "conductivity_mass_in_electron_masses": {"300 K": [0.28, 0.28, 0.36, null], "600 K": [0.3, 0.31, 0.39, null], "900 K": [0.36, 0.37, 0.43, null]}, "seebeck_mass_in_electron_masses": {"300 K": [0.27, 0.28, 0.48, null], "600 K": [0.32, 0.34, 0.52, null], "900 K": [0.43, 0.44, 0.57, null]}, "highest_power_factor_over_relaxation_time_1e10_W_per_m_K2_s": {"300 K": 4.7, "600 K": 15, "900 K": 26}, "doping_at_that_power_factor_per_cm3": {"300 K": 3e+20, "600 K": 3e+20, "900 K": 4e+20}, "seebeck_coefficient_at_that_power_factor_microvolt_per_K": {"300 K": -51, "600 K": -90, "900 K": -117}, "with_a_coefficient_of_at_least_100_microvolt_per_K": {"highest_power_factor_over_relaxation_time_1e10_W_per_m_K2_s": {"300 K": null, "600 K": 14}, "doping_at_that_power_factor_per_cm3": {"300 K": null, "600 K": 2e+20}, "seebeck_coefficient_at_that_power_factor_microvolt_per_K": {"300 K": null, "600 K": -101}}, "gap_of_these_bands_eV": 2.68}, "structure": {"origin_choice": 2, "cell": {"a": 4.941, "c": 8.062}, "sites": [["Cs", "2c", 0.25, 0.25, 0.3505], ["Na", "2a", 0.75, 0.25, 0], ["Se", "2c", 0.25, 0.25, 0.8045]], "relaxed_in": "r²SCAN+rVV10", "starting_structure": "a measured one from the Crystallography Open Database"}, "ground_state": {"method": "r²SCAN+rVV10", "program": "dft", "energy_above_hull_meV_per_atom": 0, "magnetic_order": "none"}, "notes_on_the_results": {"notes": ["The bands have a gap of 2.68 eV, against a gap of 2.80 eV without spin–orbit coupling.", "Within 0.3 eV of their bottom, the conduction bands have minima at Γ (one valley) and at Γ (one valley, 0.20 eV higher).", "The sums count the calculated bands' states within 1.2 eV of the band edges, with BoltzTraP2's limit on the Fermi function's argument (fd._FD_XMAX) set to 60. For the second set, our script finds the mean squared velocity at each energy in bins of 0.005 meV, on up to eight randomly shifted k-meshes.", "BoltzTraP2 interpolated the bands from 199 k-points that symmetry leaves distinct, and misses further points near the edges by about 1 meV. The crystal's lattice planes lie up to 8.1 Å apart, so each k-point near a band edge was put on a line of 12 across the zone, at right angles to those planes. As a check, the sums were repeated with lines of half as many, and with a Fourier series that is smoother from one line to the next, each time with other random shifts. That changes the given tables of Seebeck coefficients and conductivities by 5% or less, with a coefficient's size taken as at least 86 μV/K and at most 500. Any that it changes by over 5%, or doesn't give, is null, as is an axis's coefficient wherever its conductivity is. So is any mass or power factor that rests on one, or itself changes by over 10%, or whose best doping isn't settled.", "A Seebeck coefficient is also null where the Fermi level would lie over 0.5 eV beyond the gap, which wasn't calculated.", "The highest power factor is sought among the dopings of 10¹⁷ to 10²¹ per cm³ that give the coefficient the carriers' own sign, and leave the Fermi level within 0.5 eV of the gap. At 300 and 600 K its coefficient is under 100 μV/K in size, so the carriers' own conduction of heat would leave a poor thermoelectric.", "The remaining notes are on the crystal's structure and ground state.", "Learned potentials relaxed some other structures of this formula and put them higher, and DFT didn't calculate them, so one may still be lower."]}, "run_times": {"this_property": ["r²SCAN single point, 2 runs (6 atoms): 5 s (75 k-points) and 9 s (192 k-points) on 4 vCPUs (AMD EPYC).", "r²SCAN single point with band energies, 3 runs (6 atoms, 75 k-points): from 4 s (bands at 5 k-points) to 10 s (bands at 59 k-points) on 4 vCPUs (AMD EPYC), summing to 19 s.", "r²SCAN+SOC single point with band energies, 2 runs (6 atoms, 75 k-points): 7 s (bands at 30 k-points) and 7 s (bands at 47 k-points) on 16 vCPUs (AMD EPYC).", "r²SCAN+SOC single point with band energies (6 atoms, 75 k-points, bands at 19 k-points): 15 s on 4 vCPUs (AMD EPYC).", "r²SCAN+SOC single point with band energies (6 atoms, 75 k-points, bands at 133 k-points): 51 s on 4 vCPUs (Intel Xeon).", "BoltzTraP2, band interpolation and Boltzmann transport, 3 runs (6 atoms, 8 bands): from 13 s to 16 s (both of those: 199 irreducible k-points) on 4 vCPUs (AMD EPYC), summing to 44 s.", "BoltzTraP2, band interpolation and search for valleys (6 atoms, 8 bands, 72 irreducible k-points): 2 s on 4 vCPUs (Intel Xeon).", "Together these used 13 vCPU-minutes."]}}